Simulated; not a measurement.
{"formula": "Ca2RhIr3Sn4", "space_group": "P-4m2", "property": "relaxed structure and formation energy", "method": {"name": "r²SCAN", "program": "our DFT code", "known_error": "On alloys and other crystals with few anions or none in our tests, it missed measured formation enthalpies by 0.05 eV per atom and volumes by 1.5% on average. Its competing phases and elements may have used any of our builds. Put on one zero, their energies agreed within 0.13 meV per atom in nine of ten, but about one magnetic run in fifty ended in another state."}, "notes": ["A learned potential took the relaxation's first steps, and DFT finished it. No distortion of lower symmetry was looked for, except any that an order of spins or orbitals brings, so the crystal may be unstable against one.", "The values with spin–orbit coupling rest on a further run, with no atom moved. All the others leave it out. In our tests on six compounds, our DFT code and VASP differed by 0.01 eV per atom on average in the coupling's effect on the formation energy.", "The hull is built from a list of measured and predicted phases of these elements, in the same method. Most of those were relaxed by a learned potential and then loosely by DFT, which in a few left the potential's cell as it was.", "In our tests the cohesive energies of 22 transition metals missed by 0.4 eV per atom on average, and a compound carries its elements' errors in proportion.", "The states at the Fermi level are averaged over about 0.1 eV.", "A label such as Ir1 counts that element's sites, in the structure's order.", "The formation energy is relative to fcc Ca, fcc Rh, fcc Ir and grey Sn.", "Our list of phases has no other structure of this formula, so none was compared.", "r²SCAN puts grey tin, the reference for Sn, about 0.1 eV per atom too far below white tin, the metal (against the real difference in Mehl et al., arXiv:2010.07168). So a metal's formation energy can be about 0.1 eV too high for each Sn atom, as our fit to measured intermetallics also finds, with a wide scatter. That changes its energy above the hull only where elemental Sn is a competing phase."], "structure": {"cell": {"a": 4.432, "c": 10.917}, "sites": [["Ca", "2g", 0, 0.5, 0.241], ["Rh", "1a", 0, 0, 0], ["Ir", "1b", 0.5, 0.5, 0], ["Ir", "2g", 0, 0.5, 0.6338], ["Sn", "1c", 0.5, 0.5, 0.5], ["Sn", "1d", 0, 0, 0.5], ["Sn", "2g", 0, 0.5, 0.8721]], "relaxed_in": "r²SCAN", "before_relaxation": {"source": "a calculated one from the Alexandria database", "space_group": "P-4m2", "cell": {"a": 4.484, "c": 10.927}, "sites": [["Ca", "2g", 0, 0.5, 0.2416], ["Rh", "1a", 0, 0, 0], ["Ir", "1b", 0.5, 0.5, 0], ["Ir", "2g", 0, 0.5, 0.6332], ["Sn", "1c", 0.5, 0.5, 0.5], ["Sn", "1d", 0, 0, 0.5], ["Sn", "2g", 0, 0.5, 0.8719]]}}, "values": {"formation_energy_eV_per_atom": -0.55, "energy_above_hull_meV_per_atom": 21, "cohesive_energy_eV_per_atom": 4.95, "band_gap_eV": 0.0, "states_at_fermi_level_per_eV_per_atom": 0.46, "unenhanced_sommerfeld_coefficient_mJ_per_K2_per_mol_of_atoms": 1.07, "density_g_per_cm3": 9.56, "volume_Å3_per_atom": 21.44, "magnetic_order": "none", "formation_energy_with_spin_orbit_eV_per_atom": -0.535, "band_gap_with_spin_orbit_eV": 0.0, "states_at_fermi_level_with_spin_orbit_per_eV_per_atom": 0.44, "dimensions_of_bonding": 3, "is_polar": false, "nearest_neighbours_Å": {"Ir–Sn": 2.6, "Rh–Sn": 2.62, "Ca–Sn": 3.37}, "neighbours": {"Ca": "8 Sn (4 at 3.37 and 4 at 3.59 Å), 6 Ir (4 at 3.42 and 2 at 3.44 Å) and 2 Rh at 3.44 Å [1 more Sn at 4.03 Å]", "Rh": "4 Sn at 2.62 Å, 4 Ir at 3.13 Å and 4 Ca at 3.44 Å", "Ir1": "4 Sn at 2.62 Å, 4 Rh at 3.13 Å and 4 Ca at 3.44 Å", "Ir2": "5 Sn (1 at 2.60 and 4 at 2.65 Å) and 4 Ca at 3.42 Å", "Sn1 and Sn2": "4 Ir at 2.65 Å, 4 Sn at 3.13 Å and 4 Ca at 3.59 Å [distorted cuboctahedron]", "Sn3": "3 Ir (1 at 2.60 and 2 at 2.62 Å), 2 Rh at 2.62 Å and 4 Ca at 3.37 Å [1 more Ca at 4.03 Å]"}, "lowest_mixture_of_other_formulas": [{"formula": "CaIrSn2", "space_group": "Cmcm", "share_of_atoms": 0.32, "formation_energy_eV_per_atom": -0.629, "structure_is_from": "the Materials Project"}, {"formula": "CaRh4Sn6", "space_group": "I-42m", "share_of_atoms": 0.275, "formation_energy_eV_per_atom": -0.597, "structure_is_from": "OQMD"}, {"formula": "CaIr2", "space_group": "P6_3/mmc", "share_of_atoms": 0.24, "formation_energy_eV_per_atom": -0.545, "structure_is_by_analogy": true}, {"formula": "CaIr4Sn6", "space_group": "I-42m", "share_of_atoms": 0.165, "formation_energy_eV_per_atom": -0.454, "structure_is_from": "OQMD"}], "energy_above_that_mixture_meV_per_atom": 21}, "notes_on_the_results": {"notes": ["No lower state came from starting with parallel or opposed spins."]}, "run_times": {"relaxation_and_ground_state": ["The learned potential PET-MAD, first guess at the structure, which DFT may not use (10 atoms): 12 s on 4 vCPUs (Intel Xeon).", "Our DFT code, r²SCAN single point, 9 runs: from 12 s (10 atoms, 144 k-points, light settings) to 58 s (20 atoms, 72 k-points, spin-polarised, light settings) on 4 vCPUs (AMD EPYC), summing to 4.7 min.", "Our DFT code, r²SCAN single point, 2 runs (20 atoms, 72 k-points, spin-polarised, light settings): 30 to 31 s each on 16 vCPUs (AMD EPYC).", "Our DFT code, r²SCAN relaxation (10 atoms, 196 k-points, 5 steps): 12 s on 16 vCPUs (AMD EPYC).", "Our DFT code, r²SCAN single point with band energies (10 atoms, 200 k-points, bands at 121 k-points): 18 s on 16 vCPUs (AMD EPYC).", "Our DFT code, r²SCAN single point with density of states (10 atoms, 147 k-points, 1,176-point k-mesh for the density of states): 19 s on 16 vCPUs (AMD EPYC).", "Our DFT code, r²SCAN+SOC single point with density of states (10 atoms, 147 k-points, 1,176-point k-mesh for the density of states): 45 s on 16 vCPUs (AMD EPYC).", "Together these used 61 vCPU-minutes."]}}